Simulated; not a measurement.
{"material": "amorphous In₄₉Zn₂₆Sn₂₅ oxide", "family": "amorphous oxide semiconductors", "design": {"base": "In", "second": "Zn", "second_percent": 26, "third": "Sn", "third_percent": 25, "fourth": null, "fourth_percent": 0}, "nominal_atomic_percent": {"In": 19.64, "O": 59.92, "Sn": 10.02, "Zn": 10.42}, "method": "One cell of this glass, which learned potentials quenched from the melt and DFT then relaxed. One cell's values scatter about the glass's. Springs kept the hot anions from pairing. So fast a quench leaves more disorder than a real glass has, and the composition may really crystallise or unmix. VASP then calculated the cells in r²SCAN+rVV10 at one k-point, without spin. A cell counts as relaxed if no force is over 0.15 eV/Å. A learned potential proposes how the ions follow a strain or a field, and directions in which it slides are pinned. That can leave one cell's modulus a fifth too high. The moduli are Voigt's averages, an upper bound. Neighbours are counted within 1.32 times the cation's usual distance to its three nearest anions, and their means are over the cations. The mean bond length averages each kind of bond's median. The formation energy is from the elements' crystals and molecules, whose runs had their own cutoff and k-meshes, with no correction. The electrons' responses are plain r²SCAN's. ε∞ is from our DFT code, by perturbation theory on a 3×3×3 mesh, with the cells as VASP had relaxed them. The ions' part of κ is VASP's, with Born charges from a finite field at one k-point. The spectrum is VASP's, of independent electrons on a 3×3×3 mesh, with the empty bands raised by HSE06's shift. Tauc's line is fitted where α is 30,000 to 200,000 per cm, and no gap is given where it ends well below the cells' lowest transitions. The index is at 633 nm, from our DFT code's ε∞, with that spectrum's dispersion.", "check_against_measurements": {"summary": "Against measurements on dense films and bulk glasses of oxides and oxynitrides, this method's mean error, and its root-mean-square error in a change, were: density 1% low and 5% (45 cases); Young's modulus 18% low and 21% (29 cases); index 1% high and 3% (34 cases); dielectric constant κ 3% low and 37% (76 cases); Tauc gap 13% low and 23% (31 cases, and 1 with no value). Over amorphous materials of all sorts, they were 1% high and 2% for 50 bond lengths, and 1% high and 13% for 53 coordination numbers. No formation energy or thermal conductivity was compared. Those cases had ε∞ from VASP's finite field at one k-point, so the index and κ with our DFT code's ε∞ haven't been compared with measurements.", "properties": {"density": {"bar": "met", "least_change_taken_as_resolved": "12%"}, "Young's modulus": {"bar": "missed, with an error in a change of 21% (23% among films), against a bar of 11% and 64% for predicting no change", "least_change_taken_as_resolved": "26%"}, "refractive index": {"bar": "missed, with an error in a change of 4.1% among films, against a bar of 3.5% and 19% for predicting no change", "least_change_taken_as_resolved": "7%"}, "dielectric constant κ": {"bar": "missed, with an error in a change of 37% (45% among films), against a bar of 15% and 90% for predicting no change", "least_change_taken_as_resolved": "57%"}, "mean bond length": {"bar": "missed, with an error in a change of 2.7% among films, against a bar of 2% and 22% for predicting no change", "least_change_taken_as_resolved": "4%"}, "mean coordination number": {"bar": "missed, with an error in a change of 13% (15% among films), against a bar of 10% and 69% for predicting no change", "least_change_taken_as_resolved": "17%"}}}, "atoms_in_the_cell": {"In": 20, "O": 61, "Sn": 10, "Zn": 11}, "density_g_per_cm3": 6.63, "youngs_modulus_gpa": 104.715, "mean_coordination": 5.39, "mean_bond_length_angstrom": 2.094, "formation_energy_ev_per_atom": -1.719, "static_dielectric_constant": 16.952, "refractive_index": 2.211, "bulk_modulus_gpa": 119.871, "shear_modulus_gpa": 38.657, "electronic_dielectric_constant": 4.523, "hse06_gap_between_levels_at_gamma_ev": 1.98, "failures": [], "structure_from_the_learned_potential": {"cubic_cell_side_angstrom": 10.923, "positions_angstrom": {"In": [[4.16, 7.681, 0.534], [6.146, 2.38, 9.011], [9.397, 3.689, 0.28], [6.506, 10.466, 3.955], [0.659, 9.065, 10.894], [6.85, 5.305, 2.213], [1.732, 2.312, 8.811], [8.183, 7.144, 7.069], [2.146, 7.522, 2.998], [9.918, 5.434, 3.401], [0.397, 10.724, 4.116], [9.988, 4.544, 6.415], [3.927, 2.544, 0.451], [8.593, 9.781, 9.37], [2.718, 5.441, 5.725], [1.59, 4.913, 0.566], [6.132, 4.474, 5.891], [5.316, 7.601, 4.119], [6.031, 10.396, 7.145], [3.29, 9.546, 5.798]], "O": [[8.151, 2.689, 9.672], [10.804, 9.339, 5.914], [10.428, 7.516, 0.728], [4.211, 4.017, 4.965], [2.776, 3.452, 7.366], [6.789, 0.236, 8.97], [3.269, 7.321, 4.755], [5.387, 4.262, 9.709], [4.366, 9.446, 8.162], [2.512, 3.249, 1.893], [7.762, 9.778, 0.472], [0.223, 7.169, 3.675], [1.765, 9.196, 1.73], [9.172, 6.23, 5.402], [2.901, 6.241, 1.491], [2.639, 0.688, 0.65], [8.163, 5.352, 10.613], [10.833, 5.112, 10.258], [9.735, 9.783, 3.176], [6.088, 6.718, 0.855], [2.57, 8.707, 10.021], [7.879, 0.945, 2.938], [2.286, 6.089, 9.285], [9.705, 0.178, 8.085], [4.859, 7.136, 9.581], [7.357, 0.426, 5.646], [10.276, 10.67, 0.183], [7.875, 9.154, 7.195], [2.613, 3.628, 10.171], [1.852, 4.875, 3.88], [10.824, 2.303, 10.219], [6.922, 8.644, 3.205], [10.418, 8.569, 9.127], [4.187, 8.507, 2.515], [10.088, 3.584, 4.445], [10.889, 4.229, 1.901], [0.313, 1.351, 2.603], [6.205, 5.786, 4.206], [5.003, 0.654, 2.906], [5.529, 2.808, 7.02], [0.827, 5.814, 6.47], [4.126, 1.506, 9.377], [2.05, 8.507, 7.096], [5.928, 1.758, 0.482], [8.007, 3.57, 1.868], [2.421, 10.158, 4.012], [10.058, 0.94, 5.326], [1.679, 0.208, 8.734], [6.809, 5.687, 7.55], [5.198, 3.854, 2.017], [4.039, 6.055, 7.193], [9.677, 6.033, 8.086], [6.9, 3.057, 4.318], [2.075, 2.013, 4.82], [7.807, 7.64, 9.446], [4.594, 9.895, 0.315], [0.106, 3.307, 7.809], [5.362, 9.233, 5.421], [8.551, 2.969, 6.76], [4.175, 0.468, 6.351], [8.53, 6.543, 2.356]], "Sn": [[3.715, 2.333, 5.993], [3.314, 7.571, 8.351], [9.576, 6.724, 10.009], [6.474, 2.3, 2.372], [1.056, 3.036, 3.396], [9.553, 2.105, 8.441], [6.489, 5.968, 9.644], [3.428, 10.561, 9.627], [3.412, 10.396, 2.16], [8.513, 2.044, 4.896]], "Zn": [[0.643, 1.129, 0.693], [3.654, 4.396, 3.056], [0.081, 7.451, 5.661], [9.783, 8.071, 2.514], [9.125, 10.338, 6.223], [0.552, 9.723, 7.781], [9.068, 10.786, 1.699], [3.719, 4.662, 8.706], [6.243, 10.843, 10.903], [0.732, 5.421, 8.424], [7.289, 8.155, 1.399]]}}, "structure_relaxed_by_dft": {"cubic_cell_side_angstrom": 10.906, "positions_angstrom": {"In": [[4.158, 7.653, 0.54], [6.129, 2.367, 8.982], [9.378, 3.669, 0.279], [6.56, 10.427, 3.924], [0.657, 9.053, 10.874], [6.857, 5.286, 2.231], [1.714, 2.297, 8.79], [8.165, 7.136, 7.063], [2.135, 7.539, 2.998], [9.97, 5.443, 3.39], [0.412, 10.741, 4.141], [9.952, 4.557, 6.401], [3.934, 2.552, 0.453], [8.573, 9.767, 9.347], [2.694, 5.423, 5.716], [1.59, 4.894, 0.567], [6.087, 4.468, 5.892], [5.318, 7.589, 4.097], [6.019, 10.387, 7.116], [3.287, 9.498, 5.779]], "O": [[8.127, 2.68, 9.652], [10.807, 9.357, 5.908], [10.396, 7.523, 0.752], [4.17, 4.001, 4.93], [2.749, 3.437, 7.337], [6.776, 0.234, 8.947], [3.268, 7.295, 4.747], [5.367, 4.238, 9.697], [4.373, 9.414, 8.138], [2.513, 3.236, 1.907], [7.778, 9.776, 0.467], [0.222, 7.206, 3.677], [1.784, 9.187, 1.707], [9.162, 6.253, 5.386], [2.918, 6.193, 1.533], [2.658, 0.697, 0.651], [8.15, 5.33, 10.602], [10.819, 5.113, 10.25], [9.699, 9.806, 3.225], [6.073, 6.682, 0.866], [2.571, 8.679, 10.005], [7.883, 0.961, 2.934], [2.295, 6.067, 9.288], [9.689, 0.182, 8.077], [4.864, 7.123, 9.567], [7.35, 0.434, 5.634], [10.28, 10.666, 0.183], [7.863, 9.144, 7.193], [2.599, 3.602, 10.155], [1.773, 4.873, 3.886], [10.806, 2.303, 10.19], [6.929, 8.604, 3.159], [10.401, 8.55, 9.115], [4.187, 8.491, 2.51], [10.056, 3.584, 4.432], [10.867, 4.206, 1.882], [0.299, 1.34, 2.592], [6.181, 5.767, 4.209], [5.01, 0.645, 2.921], [5.5, 2.79, 6.995], [0.815, 5.815, 6.469], [4.127, 1.497, 9.35], [2.045, 8.467, 7.086], [5.919, 1.752, 0.488], [7.992, 3.548, 1.862], [2.426, 10.134, 3.995], [10.055, 0.977, 5.347], [1.688, 0.192, 8.72], [6.795, 5.669, 7.542], [5.186, 3.859, 2.0], [4.041, 6.024, 7.174], [9.642, 6.019, 8.086], [6.872, 3.064, 4.314], [2.035, 1.969, 4.809], [7.783, 7.63, 9.455], [4.598, 9.866, 0.312], [0.099, 3.306, 7.774], [5.37, 9.226, 5.388], [8.506, 2.986, 6.748], [4.136, 0.451, 6.351], [8.539, 6.512, 2.356]], "Sn": [[3.685, 2.314, 5.965], [3.319, 7.543, 8.34], [9.558, 6.714, 10.013], [6.452, 2.298, 2.375], [1.043, 3.022, 3.386], [9.524, 2.112, 8.408], [6.479, 5.94, 9.633], [3.443, 10.532, 9.603], [3.43, 10.386, 2.154], [8.501, 2.06, 4.88]], "Zn": [[0.669, 1.142, 0.683], [3.627, 4.45, 3.02], [0.085, 7.465, 5.668], [9.713, 8.092, 2.552], [9.112, 10.334, 6.209], [0.558, 9.71, 7.772], [9.093, 10.8, 1.705], [3.704, 4.632, 8.689], [6.246, 10.825, 10.893], [0.731, 5.408, 8.417], [7.292, 8.129, 1.339]]}}, "run_times": ["r²SCAN response to a field in our DFT code, 4 runs (100 to 102 atoms): 28 to 35 s each on one H100."]}